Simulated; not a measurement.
{"formula": "Sn2VF6", "space_group": "C2/m", "property": "altermagnetism and spin splitting", "method": {"name": "r²SCAN+U+rVV10 (U = 1 eV on V)", "program": "dft", "known_error": "Its classing of a given order agreed with a second analysis for all 137 antiferromagnets in our tests, so it is as sure as the calculated order and structure."}, "notes": ["These values belong to the calculated collinear order, which may well not be the real one, and another order would have others.", "The values leave out spin–orbit coupling.", "The remaining notes are on the crystal's structure and ground state.", "In our tests on five chlorides and bromides, the gap in r²SCAN with a U was up to 1.5 eV too narrow. We have tested no fluoride, whose gap may be several eV too narrow.", "r²SCAN+U+rVV10 can choose the wrong magnetic order, or give one to a crystal that really has none."], "caution": "The crystal's structure or ground state is in some doubt; see the notes after the results.", "values": {"is_altermagnet": false, "largest_spin_moment_within_a_sphere_μB": 2.23}, "structure": {"cell": {"a": 9.569, "b": 3.455, "c": 8.131, "beta": 102.05}, "sites": [["Sn", "4i", 0.2104, 0, 0.6936], ["V", "2a", 0, 0, 0], ["F", "4i", 0.1334, 0, 0.2354], ["F", "4i", 0.3514, 0, 0.5163], ["F", "4i", 0.3787, 0, 0.0309]], "relaxed_in": "r²SCAN+U+rVV10 (U = 1 eV on V)", "starting_structure": "a calculated one from the Alexandria database"}, "ground_state": {"method": "r²SCAN+U+rVV10", "program": "dft", "energy_above_hull_meV_per_atom": 105, "magnetic_order": "antiferromagnetic", "kind_of_order_is_decided_in_this_method": false}, "notes_on_the_results": {"notes": ["In the calculated order, spins are parallel out to 3.45 Å, and opposed in all of the V–V pairs at 5.09 Å and in none at 6.91 Å. The real crystal's pattern can be another.", "It isn't an altermagnet, since a translation takes one spin's atoms to the other's, which makes the two spins' bands the same at every k-point. None of the orders that were searched is one.", "The remaining notes are on the crystal's structure and ground state.", "The magnetic order is undecided, since the lowest states are too close to rank with confidence.", "The gap depends on the order: in r²SCAN+U+rVV10 and on the same k-points, another state, with a net moment of 3.0 μB per formula unit, has a gap that is 0.12 eV narrower."]}}